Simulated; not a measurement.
{"formula": "PaMnH5", "space_group": "Immm", "property": "band gap", "method": {"name": "HSE06, without phonons or spin–orbit coupling", "program": "The DFT code, with its own PAW data", "known_error": "We have no test on such magnets, and in our tests on four magnetic dioxides of actinides HSE06 missed the measured gap by 0.3 eV on average."}, "notes": ["HSE06 can hold up moments and open a false gap in a compound that is really a metal, as many with one d electron or a mixed valence are.", "HSE06 with spin–orbit coupling isn't set up here for magnets.", "Spin–orbit coupling, which is left out, splits a partly filled f shell, and may change this gap markedly.", "The remaining notes are on the crystal's structure and ground state.", "Few compounds of Pa have been made, so a missing competing phase is likelier than usual.", "A partly filled 5f shell has several states in r²SCAN, and a calculation can end in one that is up to 0.1 eV per atom above the lowest, with another gap and another ranking of the magnetic orders. In our tests, r²SCAN's volumes for metals with moments on uranium, plutonium or americium ran from 6% too small to 15% too large.", "The ground state's moments on protactinium are the spins alone, without the orbital moments that spin–orbit coupling brings. The real moments on protactinium, and their order, may be quite different, and in many such metals they vanish.", "DFT can miss strong correlation in the 5f bands of protactinium, so the real states at the Fermi level may be quite different.", "r²SCAN can give a metal moments that are too large, or that the real one lacks, and can choose the wrong order."], "caution": "Some of these results are doubtful; see the notes after them.", "structure": {"cell": {"a": 3.731, "b": 4.48, "c": 6.44}, "sites": [["Pa", "2a", 0, 0, 0], ["Mn", "2c", 0.5, 0.5, 0], ["H", "2d", 0.5, 0, 0.5], ["H", "8l", 0, 0.2641, 0.3294]], "relaxed_in": "r²SCAN", "starting_structure": "a calculated one from the Alexandria database"}, "values": {"band_gap_eV": 0.35, "gap_type": null, "least_direct_gap_eV": null, "band_gap_with_spin_orbit_eV": null, "sizes_of_the_largest_moments_within_atomic_spheres_μB": {"Pa": 0.78}}, "ground_state": {"method": "r²SCAN", "program": "dft", "energy_above_hull_meV_per_atom": 23, "band_gap_eV": 0.0, "band_gap_with_spin_orbit_eV": 0.0, "magnetic_order": "ferrimagnetic"}, "notes_on_the_results": {"notes": ["By itself the majority spin has a gap of 0.35 eV, and the minority spin one of 2.12.", "The band edges were sought over the whole zone, but the least direct gap wasn't.", "HSE06's state is the lowest that the DFT code found in a search among other orbitals, spin states and valences, in the ground state's cell and magnetic order.", "It lies 1.2 meV per atom below the state that HSE06 reaches without a search, which over the whole zone has no gap, or one under 0.05 eV.", "So the result hangs on a very small difference in energy.", "Its electrons have less symmetry than the structure, which wasn't relaxed in that state.", "A distortion would probably widen the gap.", "The search can miss a lower state, and doesn't try orders of the charges or orbitals that need a larger cell.", "The gap is from a k-mesh of 343 points, and is 16% wider on one of 1000.", "HSE06's run for the gap ends with other moments than the ground state's: the net moment per formula unit goes from 0.09 to 1.00 μB."]}, "run_times": {"this_property": ["HSE06 single point (7 atoms, 7×7×7 k-mesh, spin-polarised): 34 s on 16 vCPUs (Intel Xeon).", "HSE06 search for a lower state of the electrons (7 atoms, 7×7×7 k-mesh, spin-polarised): 7.0 min on 16 vCPUs (Intel Xeon).", "HSE06 single point with a search for the band edges (7 atoms, 7×7×7 k-mesh, spin-polarised): 12 s on 16 vCPUs (Intel Xeon).", "HSE06 single point with a search for the band edges, on a denser k-mesh (7 atoms, 10×10×10 k-mesh, spin-polarised): 53 s on 16 vCPUs (Intel Xeon).", "HSE06 single point, repeated for the band edges of the state without a search (7 atoms, 7×7×7 k-mesh, spin-polarised): 70 s on 16 vCPUs (Intel Xeon).", "HSE06 single point for the band edges of the state without a search (7 atoms, 7×7×7 k-mesh, spin-polarised): 42 s on 16 vCPUs (Intel Xeon).", "Together these used 2.8 vCPU-hours."]}}